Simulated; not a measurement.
{"material": "amorphous SiO₂/largely crystalline HfO₂ with an oxide layer of 75% Ca and 25% Mg", "family": "dipole layers between amorphous silica and largely crystalline hafnia", "design": {"dopant": "Ca", "codopant": "Mg", "share": 25}, "added_cations_1e14_per_cm2": {"Ca": 5.44, "Mg": 1.81}, "method": "Learned potentials made this structure. NEP89 quenched the two films, and PET-MAD relaxed them, and then, with every mass set to 25 u, melted the middle of the stack at 5000 K, held it at 3200 K for 4.5 ps, cooled it to 1400 K in 9 ps and then to 100 K, and relaxed it. r²SCAN at 500 eV (PAW, Γ point, dipole correction) then relaxed it for up to 12 steps, towards 0.12 eV/Å. Atoms tagged 0 stayed where the potentials put them, and those tagged 2 moved as one body. The undoped stacks' and crystalline oxides' values were calculated beforehand in the DFT code, with the same PAW files. A threshold shift is the vacuum step of a blank, which is the same stack with a layer of HfO₂, less this stack's.", "check_against_measurements": "This method missed its check: for six elements, differences between mean shifts were 0.32 V off, where 0.25 was allowed and predicting no change gives 0.44. That supports a large change's direction, and not its size. The other quantities are unchecked. No measured shift was compared for Ca.", "limits": "There is no silicon channel, gate metal or fixed charge, and the layer was put at the interface by hand. The potentials have no explicit long-range electrostatics. PET-MAD's energies favour large dipoles more than r²SCAN's do, so it probably exaggerates differences between layers. The slab's free faces can set its gap. The melt's height is fixed by an assumed volume for each oxide, which the added thickness mostly repeats.", "note": "This is one small glass. Its step scatters from glass to glass by 0.6 to 1.2 V, depending on the layer, so only the mean of many is a prediction. A state's shares are as the DFT code divides it among the atoms, and another division would give other shares.", "zero_of_the_shifts": "The blank only adds HfO₂ to HfO₂, which should shift nothing, yet its vacuum step lies 0.26 ± 0.05 V from that of the stack with no layer, for an unknown cause. So the zero of these shifts is unsure by about that much, and those from the blank were mostly more negative than the measured ones.", "threshold_shift_of_all_cells_V": {"mean": -0.756, "standard_error": 0.079, "cells": 127, "mean_from_the_stack_with_no_layer": -0.495}, "r2SCAN": {"vacuum_step_hafnia_less_silica_eV": -1.312, "slab_gap_eV": 3.989, "highest_filled_state_shares": {"O": 0.95, "Si": 0.03, "Hf": 0.0, "Ca": 0.0, "Mg": 0.02}, "lowest_empty_state_shares": {"O": 0.4, "Si": 0.0, "Hf": 0.6, "Ca": 0.0, "Mg": 0.0}, "threshold_shift_V": 0.343, "largest_force_left_eV_per_angstrom": 0.108, "dopants": {"Ca": {"effective_coordination_number": 5.11, "oxygen_bond_angstrom": 2.39, "share_of_its_oxygens_on_Si": 0.79, "share_of_its_oxygens_on_Hf": 0.39}, "Mg": {"effective_coordination_number": 3.69, "oxygen_bond_angstrom": 1.981, "share_of_its_oxygens_on_Si": 0.75, "share_of_its_oxygens_on_Hf": 0.25}}, "Si_O_Si_bridges": 39, "oxygens_on_one_Si": 17, "O_O_bonds": 0}, "structure_from_the_learned_potentials": {"cell_angstrom": [10.5, 10.5, 29.0], "elements": "O O O Si O O Si O O Si Si Si O O Si Si O Si O Si O Si Si Si O O Si O Si O O O Si Si O O Si O O Si O O Si O O O O O O O O O O Si O Si Si O O Si O O O O O O O O Si O O O O Hf Hf O O O O O O O O Hf Hf O O Hf O O O Hf O O O O Hf Hf O O O O Hf O Hf O O O Hf O Hf Hf O O O O O Hf Hf Hf O O O Hf Hf O O Hf O Hf O O O Hf O Hf O O O O Hf O Hf O O O O Ca Ca Ca Mg O O O O Mg Ca O Ca Ca", "tags": "0110111100111100010000100000110111010111101111010000110011100111100010102121122122212112121111111122221112222122121112211221221112222211211222111111111111111111", "positions_angstrom": [[9.99, 1.163, 5.585], [5.423, 9.532, 10.698], [4.946, 8.378, 13.578], [6.334, 0.602, 7.375], [10.268, 8.711, 9.554], [9.594, 5.539, 12.152], [9.704, 6.856, 16.231], [1.633, 10.473, 10.577], [8.33, 4.993, 8.078], [7.31, 4.896, 9.342], [9.589, 2.43, 9.385], [4.791, 8.088, 10.25], [7.71, 10.405, 11.281], [10.317, 3.244, 10.619], [10.016, 8.405, 7.966], [2.273, 7.023, 7.195], [2.165, 5.665, 6.297], [8.149, 6.254, 12.1], [5.89, 4.426, 8.661], [10.462, 2.546, 6.374], [2.137, 4.033, 8.366], [7.879, 7.685, 6.152], [5.877, 2.368, 12.059], [8.198, 4.75, 6.461], [9.816, 9.944, 7.465], [5.176, 10.099, 6.823], [4.969, 8.501, 7.045], [7.59, 0.715, 6.356], [0.931, 0.828, 15.233], [8.239, 7.838, 11.798], [8.616, 7.689, 7.589], [5.906, 1.645, 10.582], [0.211, 4.462, 11.646], [8.438, 9.349, 12.274], [2.608, 6.528, 8.72], [8.104, 3.122, 9.486], [9.007, 10.452, 6.14], [0.532, 3.645, 12.993], [3.633, 4.681, 10.377], [6.502, 0.174, 10.28], [8.36, 5.989, 16.323], [3.49, 7.952, 6.6], [4.67, 5.307, 11.424], [7.933, 9.762, 13.722], [10.009, 9.786, 11.991], [4.057, 5.958, 12.77], [8.546, 9.016, 5.388], [9.873, 7.838, 14.967], [6.987, 0.029, 8.74], [0.841, 7.789, 7.244], [8.214, 6.169, 5.618], [1.482, 3.083, 6.014], [5.36, 6.592, 10.617], [3.711, 7.576, 12.906], [6.249, 7.796, 6.307], [5.566, 3.624, 7.262], [2.344, 5.14, 9.544], [7.219, 6.022, 13.371], [9.692, 0.906, 10.0], [2.477, 4.132, 6.782], [10.492, 2.224, 7.957], [9.949, 1.376, 14.786], [4.776, 1.542, 12.912], [3.517, 8.131, 11.288], [7.605, 5.642, 10.659], [5.664, 2.043, 7.575], [4.088, 3.887, 6.634], [4.992, 8.235, 8.634], [0.124, 10.084, 10.427], [6.736, 4.058, 6.214], [1.212, 5.324, 10.682], [9.41, 3.754, 6.031], [3.618, 0.445, 21.598], [8.953, 0.343, 19.539], [2.206, 5.702, 22.083], [5.738, 5.888, 15.83], [2.48, 5.643, 19.974], [8.826, 2.203, 23.563], [8.828, 9.199, 23.564], [4.896, 5.958, 19.038], [1.09, 0.452, 21.798], [6.342, 3.953, 21.798], [0.769, 9.203, 23.61], [6.538, 5.591, 17.545], [10.122, 0.451, 23.19], [10.155, 9.098, 19.683], [2.317, 7.824, 13.568], [2.207, 9.202, 22.083], [0.107, 3.609, 18.414], [8.827, 5.703, 23.565], [0.703, 9.968, 16.204], [8.923, 4.081, 19.472], [8.042, 2.192, 19.89], [10.153, 5.879, 19.422], [7.787, 3.89, 17.857], [5.283, 3.874, 17.752], [3.604, 7.436, 19.512], [6.438, 2.223, 17.75], [8.87, 7.446, 21.606], [3.576, 9.199, 23.556], [8.87, 0.447, 21.607], [0.768, 2.203, 23.611], [1.086, 9.33, 18.265], [5.256, 0.508, 17.806], [1.236, 5.51, 18.257], [6.342, 0.454, 21.798], [3.617, 3.949, 21.6], [1.089, 3.952, 21.795], [4.87, 7.452, 23.185], [2.56, 0.344, 17.99], [7.458, 9.203, 22.091], [2.205, 2.203, 22.082], [7.621, 9.27, 19.927], [6.016, 2.202, 23.611], [5.055, 2.214, 19.616], [0.457, 5.754, 16.374], [0.098, 0.81, 18.538], [4.869, 0.451, 23.183], [10.122, 3.951, 23.189], [1.537, 2.176, 18.108], [2.511, 2.193, 19.907], [1.092, 7.451, 21.797], [6.343, 7.453, 21.8], [4.044, 4.001, 19.378], [4.87, 3.951, 23.184], [6.017, 5.701, 23.612], [7.706, 5.66, 19.97], [6.447, 9.345, 17.953], [4.854, 8.997, 19.237], [7.457, 2.203, 22.09], [3.575, 2.2, 23.553], [3.577, 5.703, 23.555], [0.77, 5.701, 23.61], [10.122, 7.451, 23.189], [2.4, 9.237, 19.968], [8.813, 7.468, 19.435], [3.619, 7.447, 21.598], [2.122, 7.461, 18.073], [9.845, 7.891, 17.555], [8.867, 3.95, 21.607], [7.457, 5.702, 22.092], [6.016, 9.204, 23.611], [3.946, 0.453, 19.434], [1.537, 2.12, 16.045], [7.268, 2.429, 12.887], [7.17, 7.446, 18.213], [5.528, 4.007, 11.912], [8.834, 9.885, 15.755], [3.096, 0.019, 12.171], [0.142, 3.764, 15.148], [6.326, 7.424, 14.696], [2.6, 4.006, 17.937], [6.454, 2.163, 15.817], [6.577, 9.03, 16.013], [7.886, 0.335, 17.806], [1.016, 8.766, 14.433], [6.313, 4.137, 14.432], [1.728, 0.175, 14.003], [9.416, 1.73, 12.541], [5.937, 0.303, 14.486]]}, "structure_after_r2SCAN": {"cell_angstrom": [10.5, 10.5, 29.0], "elements": "O O O Si O O Si O O Si Si Si O O Si Si O Si O Si O Si Si Si O O Si O Si O O O Si Si O O Si O O Si O O Si O O O O O O O O O O Si O Si Si O O Si O O O O O O O O Si O O O O Hf Hf O O O O O O O O Hf Hf O O Hf O O O Hf O O O O Hf Hf O O O O Hf O Hf O O O Hf O Hf Hf O O O O O Hf Hf Hf O O O Hf Hf O O Hf O Hf O O O Hf O Hf O O O O Hf O Hf O O O O Ca Ca Ca Mg O O O O Mg Ca O Ca Ca", "tags": "0110111100111100010000100000110111010111101111010000110011100111100010102121122122212112121111111122221112222122121112211221221112222211211222111111111111111111", "positions_angstrom": [[9.99, 1.163, 5.585], [5.53, 9.507, 10.715], [5.078, 8.416, 13.505], [6.334, 0.602, 7.375], [10.277, 8.713, 9.544], [9.688, 5.738, 12.046], [10.169, 6.932, 15.792], [1.769, 10.382, 10.46], [8.33, 4.993, 8.078], [7.31, 4.896, 9.342], [9.623, 2.456, 9.394], [4.857, 8.084, 10.243], [7.856, 10.465, 11.165], [10.329, 3.338, 10.585], [10.016, 8.405, 7.966], [2.273, 7.023, 7.195], [2.165, 5.665, 6.297], [8.199, 6.327, 12.028], [5.89, 4.426, 8.661], [10.462, 2.546, 6.374], [2.137, 4.033, 8.366], [7.879, 7.685, 6.152], [5.978, 2.413, 12.017], [8.198, 4.75, 6.461], [9.816, 9.944, 7.465], [5.176, 10.099, 6.823], [4.969, 8.501, 7.045], [7.59, 0.715, 6.356], [1.177, 0.922, 14.902], [8.176, 7.927, 11.776], [8.616, 7.689, 7.589], [5.874, 1.609, 10.58], [0.213, 4.539, 11.647], [8.523, 9.421, 12.199], [2.608, 6.528, 8.72], [8.109, 3.09, 9.47], [9.007, 10.452, 6.14], [0.404, 3.726, 13.015], [3.666, 4.679, 10.364], [6.559, 0.18, 10.276], [8.906, 5.938, 15.981], [3.49, 7.952, 6.6], [4.703, 5.324, 11.399], [8.108, 10.0, 13.605], [10.155, 9.693, 11.947], [4.138, 5.995, 12.752], [8.546, 9.016, 5.388], [10.078, 7.939, 14.538], [6.987, 0.029, 8.74], [0.841, 7.789, 7.244], [8.214, 6.169, 5.618], [1.482, 3.083, 6.014], [5.407, 6.581, 10.571], [3.81, 7.626, 12.892], [6.249, 7.796, 6.307], [5.566, 3.624, 7.262], [2.371, 5.139, 9.543], [7.268, 6.02, 13.268], [9.852, 0.947, 10.042], [2.477, 4.132, 6.782], [10.492, 2.224, 7.957], [10.129, 1.415, 14.694], [4.936, 1.623, 12.966], [3.586, 8.157, 11.269], [7.669, 5.696, 10.602], [5.664, 2.043, 7.575], [4.088, 3.887, 6.634], [4.992, 8.235, 8.634], [0.24, 10.08, 10.367], [6.736, 4.058, 6.214], [1.28, 5.344, 10.706], [9.41, 3.754, 6.031], [4.199, 0.499, 21.194], [9.524, 0.405, 19.152], [2.787, 5.756, 21.679], [6.106, 5.97, 15.713], [3.004, 5.703, 19.558], [9.408, 2.257, 23.158], [9.41, 9.253, 23.16], [5.449, 6.038, 18.74], [1.672, 0.506, 21.394], [6.923, 4.008, 21.394], [1.35, 9.257, 23.206], [7.131, 5.634, 17.279], [10.703, 0.505, 22.786], [10.713, 9.164, 19.231], [2.437, 7.871, 13.585], [2.788, 9.256, 21.679], [0.642, 3.715, 17.839], [9.408, 5.758, 23.161], [1.077, 10.082, 15.886], [9.527, 4.124, 19.056], [8.586, 2.254, 19.506], [10.737, 5.927, 18.971], [8.409, 3.868, 17.441], [5.894, 3.952, 17.505], [4.12, 7.49, 19.12], [6.978, 2.252, 17.506], [9.451, 7.5, 21.201], [4.158, 9.254, 23.152], [9.451, 0.501, 21.203], [1.349, 2.257, 23.207], [1.625, 9.403, 17.792], [5.764, 0.537, 17.437], [1.801, 5.6, 17.751], [6.924, 0.508, 21.393], [4.198, 4.003, 21.196], [1.67, 4.006, 21.391], [5.451, 7.506, 22.781], [3.096, 0.421, 17.529], [8.039, 9.257, 21.686], [2.786, 2.257, 21.678], [8.198, 9.313, 19.563], [6.597, 2.256, 23.207], [5.582, 2.243, 19.25], [0.954, 5.879, 15.924], [0.67, 0.958, 18.241], [5.451, 0.505, 22.779], [10.703, 4.005, 22.785], [2.093, 2.26, 17.65], [3.052, 2.268, 19.492], [1.673, 7.505, 21.393], [6.924, 7.508, 21.396], [4.568, 4.073, 19.013], [5.451, 4.006, 22.78], [6.598, 5.756, 23.208], [8.287, 5.669, 19.534], [6.952, 9.374, 17.702], [5.382, 9.054, 18.941], [8.038, 2.257, 21.686], [4.156, 2.254, 23.149], [4.158, 5.757, 23.15], [1.351, 5.755, 23.205], [10.703, 7.505, 22.785], [2.941, 9.323, 19.555], [9.416, 7.521, 19.024], [4.2, 7.502, 21.194], [2.661, 7.545, 17.653], [10.348, 7.95, 17.12], [9.448, 4.004, 21.203], [8.038, 5.757, 21.688], [6.598, 9.258, 23.207], [4.437, 0.506, 19.034], [1.876, 2.204, 15.631], [7.415, 2.553, 12.706], [7.756, 7.502, 17.869], [5.576, 4.029, 11.843], [9.201, 9.891, 15.52], [3.362, 0.164, 11.927], [-0.072, 3.799, 15.272], [6.493, 7.468, 14.523], [3.176, 4.084, 17.512], [6.846, 2.248, 15.579], [6.92, 9.009, 15.786], [8.384, 0.388, 17.477], [0.951, 8.94, 13.547], [6.358, 4.15, 14.319], [1.776, 0.336, 13.53], [9.509, 1.804, 12.52], [6.093, 0.348, 14.553]]}, "run_times": ["melt and quench of 2 cells with the learned potential PET-MAD, 64 runs (160 atoms): 1,933 to 5,438 s each on 4 vCPUs (AMD EPYC, Intel Xeon).", "r²SCAN relaxation, 127 runs (160 atoms): 93 to 488 s each on 16 vCPUs (AMD EPYC, Intel Xeon).", "HSE06 single point, 4 runs (160 atoms): 426 to 916 s each on 16 vCPUs (AMD EPYC, Intel Xeon)."]}